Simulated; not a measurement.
{"formula": "UTe2Cl2", "space_group": "C2/m", "property": "magnetic ordering temperature, exchange couplings and magnons", "method": {"name": "r²SCAN+rVV10 fit to collinear orders' energies, with a classical Monte Carlo", "program": "The DFT code and UppASD 6.0.2", "known_error": "Our tests had too few crystals with such spins to give its error."}, "notes": ["The couplings are from the energies of collinear orders, with the relaxed crystal held. 19 runs were made, in cells of up to 20 atoms. The k-meshes have 30 to 64 points.", "The Curie–Weiss temperature is much rougher than an ordering temperature, and can have the wrong sign where couplings compete.", "With the same couplings, quantum spins S would have mean-field and Curie–Weiss temperatures (S + 1)/S times as large as these classical ones.", "The remaining notes are on the crystal's structure and ground state.", "A partly filled 5f shell has several states in r²SCAN, and a calculation can end in one that is up to 0.1 eV per atom above the lowest, with another gap and another ranking of the magnetic orders.", "The ground state's moments on uranium are the spins alone, without the orbital moments that spin–orbit coupling brings. The real moments on uranium, and their order, may be quite different, or they may vanish.", "r²SCAN puts the filled 5f levels of uranium too high and the empty ones too low, so the real gap may be much wider than r²SCAN's, as it was by 1.5 to 2 eV in our tests of three dioxides.", "r²SCAN+rVV10 can choose the wrong magnetic order, or give one to a crystal that really has none."], "caution": "Some of these results are doubtful; see the notes after them.", "structure": {"cell": {"a": 7.054, "b": 13.586, "c": 7.265, "beta": 113.97}, "sites": [["U", "4g", 0, 0.1552, 0], ["Te", "4i", 0.1369, 0, 0.3592], ["Te", "4i", 0.3686, 0, 0.1384], ["Cl", "8j", 0.2086, 0.2171, 0.7617]], "relaxed_in": "r²SCAN+rVV10", "starting_structure": "a calculated one from the Alexandria database"}, "values": {"neel_temperature_K": null}, "ground_state": {"method": "r²SCAN+rVV10", "program": "dft", "energy_above_hull_meV_per_atom": 54, "magnetic_order": "antiferromagnetic"}, "notes_on_the_results": {"notes": ["The fit is too poor for any of the figures below to be given as a value. Such a misfit comes from couplings of more than two spins, from orbitals that are filled differently in different orders, or from longer couplings than could be fitted.", "They are fitted to E = −Σ J e·e over pairs of unit vectors, so a positive J favours parallel spins. There are 7 couplings, out to 7.8 Å, which take in those of longer bonds. Of the couplings, 5 are too small to tell from none, and taken as none. The fit misses the energies by 4.0 meV per spin, where those energies span 29 meV per spin. The spins are U 2.0 μB, by the orders' net moments. Spin–orbit coupling is left out, and the functional describes the f moments of U badly, so what follows may be far from the truth.", "The chief couplings in meV, each with the first atom's number of such neighbours and how their spins lie: U–U −13.5 (1 at 4.22 Å, opposed), −5.8 (2 at 7.80 Å, opposed).", "All of one atom's couplings add up to: U +25.1 meV. In such a sum each counts as positive where it favours this order. In the model, parallel spins lie 25 meV per spin above this order, with the structure held.", "In the model this order is stable against every small turn, so no spiral, canting or other order lies lower.", "In a classical Monte Carlo (UppASD) it orders at 3.7 K, against 97 K in mean field. Its couplings of over a twentieth of the strongest join the spins only into chains. The Monte Carlo's figure then rests on what little holds the order together, and on the shape of the sample that was simulated, so it isn't given as a value. Whether and where the real crystal orders would also depend on quantum fluctuations and on the anisotropy, which is left out. The Curie–Weiss temperature is −97 K for these classical spins.", "Magnons, by UppASD's linear spin-wave theory without anisotropy: their band is 25 meV wide, and long waves travel at 20 km/s in the fastest direction. The long waves' speed in the slowest direction couldn't be settled.", "The remaining notes are on the crystal's structure and ground state.", "Against the structure on which the magnetic orders were first compared, the lowest one's relaxation strains the crystal by up to 3.7% and shifts atoms by up to 0.09 Å."]}, "run_times": {"this_property": ["r²SCAN+rVV10 single point, 19 runs (spin-polarised): from 16 s (10 atoms, 4×4×4 k-mesh) to 57 s (20 atoms, 32 k-points) on 16 vCPUs, summing to 10 min.", "UppASD, classical Heisenberg Monte Carlo temperature scan with the model's ground state and spin waves (4 spins and 6 couplings per cell, supercells of some thousands of spins): 16 s on 16 vCPUs (AMD EPYC).", "Together these used 2.8 vCPU-hours."]}}